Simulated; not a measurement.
{"formula": "Bi2Se2S", "space_group": "Immm", "property": "Seebeck coefficient against doping and temperature", "of": {"carriers": "electrons"}, "method": {"name": "Boltzmann equation at a constant relaxation time, on r²SCAN's bands with spin–orbit coupling and without rVV10", "program": "The DFT code and BoltzTraP2 26.3.1", "known_error": "In our tests on six undoped semimetals at 300 K, it had the wrong sign in four, and missed the measured coefficients by 9 to 177 μV/K. In later tests with the DFT code on ScAs and WSi₂, whose bands overlap by over 1 eV, it had the right signs, and missed their small coefficients by up to 7 μV/K. In our tests on 18 doped crystals with gaps under 1 eV in r²SCAN, it missed 76 measured coefficients by 24 μV/K in the median, and nine in ten by under 100."}, "notes": ["The undoped values hang on the gap, and the coefficient above all on the assumption that electrons and holes have the same relaxation time.", "Each mass is that of one parabolic band with as many electrons and the same conductivity or Seebeck coefficient. Those are of the electrons alone, and count the undoped crystal's own among them.", "The values without an axis are for grains of all orientations side by side.", "While one sign of carrier conducts, the coefficient depends on how the relaxation time changes with energy, and not on its length. The second set of values has scattering in proportion to the density of states, which in doped crystals missed measurements by more, nearly always falling short, and sometimes had the wrong sign.", "Doping only moves the Fermi level in the static crystal's bands, which is crude at 10²¹ per cm³. Phonon drag and polarons are left out, and whether the crystal can be so doped or so heated isn't calculated.", "The remaining notes are on the crystal's structure and ground state.", "Without spin–orbit coupling, the gap in r²SCAN+rVV10 of a compound of Pb, Bi or Po can be far wider than the real one, as it is in PbTe and Bi₂Te₃.", "With spin–orbit coupling a gap in r²SCAN+rVV10 is usually too narrow, so it needn't be nearer the real one than the gap without."], "caution": "Some of these results are doubtful; see the notes after them.", "values": {"net_doping_per_cm3": [1e+18, 1e+19, 1e+20, 1e+21], "seebeck_coefficient_microvolt_per_K": {"300 K": [-93, -118, -72, null], "600 K": [-42, -109, -136, null], "900 K": [-74, -94, -165, -84]}, "seebeck_coefficient_with_scattering_by_density_of_states_microvolt_per_K": {"300 K": [-82, -36, -6, null], "600 K": [-67, -61, -20, null], "900 K": [-62, -60, -40, -17]}, "seebeck_coefficient_by_axis_microvolt_per_K": {"a": {"300 K": [-141, -129, -71, null], "600 K": [-24, -108, -146, null], "900 K": [0, -31, -166, -86]}, "b": {"300 K": [-90, -117, -73, null], "600 K": [-48, -111, -136, null], "900 K": [-93, -110, -167, -84]}, "c": {"300 K": [-76, -123, -63, null], "600 K": [-8, -86, -125, null], "900 K": [-5, -30, -144, -82]}}, "conductivity_over_relaxation_time_1e18_per_ohm_m_s": {"300 K": [0.76, 2.9, 18, null], "600 K": [3.5, 4.1, 17, null], "900 K": [9.0, 9.4, 18, 110]}, "conductivity_over_relaxation_time_by_axis_1e18_per_ohm_m_s": {"a": {"300 K": [0.18, 0.77, 5.4, null], "600 K": [0.99, 1.2, 5.3, null], "900 K": [3.2, 3.3, 5.8, 41]}, "b": {"300 K": [1.9, 7.1, 43, null], "600 K": [8.6, 10, 42, null], "900 K": [21, 22, 43, 260]}, "c": {"300 K": [0.2, 0.72, 4.7, null], "600 K": [0.95, 1.1, 4.3, null], "900 K": [2.5, 2.6, 4.4, 25]}}, "undoped_seebeck_coefficient_microvolt_per_K": {"300 K": -10, "600 K": -32, "900 K": -71}, "undoped_seebeck_coefficient_with_scattering_by_density_of_states_microvolt_per_K": {"300 K": -77, "600 K": -67, "900 K": -62}, "undoped_seebeck_coefficient_by_axis_microvolt_per_K": {"a": {"300 K": -82, "600 K": -12, "900 K": 4}, "b": {"300 K": -5, "600 K": -39, "900 K": -91}, "c": {"300 K": 10, "600 K": 3, "900 K": -2}}, "undoped_conductivity_over_relaxation_time_1e18_per_ohm_m_s": {"300 K": 0.66, "600 K": 3.5, "900 K": 9.0}, "undoped_conductivity_over_relaxation_time_by_axis_1e18_per_ohm_m_s": {"a": {"300 K": 0.15, "600 K": 0.98, "900 K": 3.2}, "b": {"300 K": 1.6, "600 K": 8.5, "900 K": 21}, "c": {"300 K": 0.18, "600 K": 0.95, "900 K": 2.5}}, "undoped_carriers_of_each_sign_per_cm3": {"300 K": 1.1e+18, "600 K": 1e+19, "900 K": 3.7e+19}, "fermi_level_above_the_conduction_band_bottom_eV": {"300 K": [0.01, 0.08, 0.24, null], "600 K": [0.04, 0.06, 0.22, null], "900 K": [0.07, 0.08, 0.18, 0.49]}, "conductivity_mass_in_electron_masses": {"300 K": [0.077, 0.099, 0.16, null], "600 K": [0.12, 0.13, 0.16, null], "900 K": [0.16, 0.16, 0.18, 0.26]}, "seebeck_mass_in_electron_masses": {"300 K": [0.17, 0.21, 0.54, null], "600 K": [0.32, 0.34, 0.58, null], "900 K": [0.54, 0.55, 0.67, 0.98]}, "highest_power_factor_over_relaxation_time_1e10_W_per_m_K2_s": {"300 K": 15, "600 K": 48, "900 K": 86}, "doping_at_that_power_factor_per_cm3": {"300 K": 4e+20, "600 K": 5e+20, "900 K": 5e+20}, "seebeck_coefficient_at_that_power_factor_microvolt_per_K": {"300 K": -50, "600 K": -86, "900 K": -112}, "with_a_coefficient_of_at_least_100_microvolt_per_K": {"highest_power_factor_over_relaxation_time_1e10_W_per_m_K2_s": {"300 K": 4.3, "600 K": 47}, "doping_at_that_power_factor_per_cm3": {"300 K": 2e+19, "600 K": 3e+20}, "seebeck_coefficient_at_that_power_factor_microvolt_per_K": {"300 K": -101, "600 K": -100}}, "gap_of_these_bands_eV": 0.03}, "structure": {"cell": {"a": 4.053, "b": 5.861, "c": 12.232}, "sites": [["Bi", "4i", 0, 0, 0.1607], ["Se", "4j", 0.5, 0, 0.3312], ["S", "2b", 0, 0.5, 0.5]], "relaxed_in": "r²SCAN+rVV10", "starting_structure": "a calculated one from the Open Quantum Materials Database"}, "ground_state": {"method": "r²SCAN+rVV10", "program": "dft", "energy_above_hull_meV_per_atom": 77, "magnetic_order": "none"}, "notes_on_the_results": {"notes": ["The undoped crystal's own electrons and holes change the coefficient by 10 μV/K or more up to 10¹⁸ per cm³ at 300 K, up to 10¹⁹ at 600 K and up to 10²⁰ at 900 K, and the second set's often at heavier doping and lower temperature too. Those values hang on the gap, and on giving electrons and holes the same relaxation time. r²SCAN usually makes a gap too narrow. HSE06 gives these bands a gap of 0.10 eV.", "The bands have a gap of 0.03 eV, against a gap of 0.63 eV without spin–orbit coupling. A narrow gap or an overlap can change much with the method, and these results with it.", "Within 0.3 eV of their bottom, the conduction bands have minima at a point near k = (0, 0.58, 0) (2 valleys) and at the zone-boundary point k = (0.5, 0.5, 0) (2 valleys, 0.20 eV higher). Here k is in the reciprocal axes of the conventional cell. Valleys with a barrier of under 15 meV between them count as one. Where two bands cross, the interpolation can make the crossing look like a valley.", "The sums count the calculated bands' states within 1.2 eV of the band edges, with BoltzTraP2's limit on the Fermi function's argument (fd._FD_XMAX) set to 60. For the second set, our script finds the mean squared velocity at each energy in bins of 0.005 meV, on up to eight randomly shifted k-meshes.", "BoltzTraP2 interpolated the bands from 749 k-points that symmetry leaves distinct, and misses further points near the edges by about 3 meV. As a check, the sums were repeated with those further points in the interpolation, and on a coarser mesh of the interpolated bands, each time with other random shifts. That changes the given tables of Seebeck coefficients and conductivities by 5% or less, with a coefficient's size taken as at least 86 μV/K and at most 500.", "A null Seebeck coefficient at one doping is where the Fermi level would lie over 0.5 eV beyond the gap, which wasn't calculated.", "The highest power factor is sought among the dopings of 10¹⁷ to 10²¹ per cm³ that give the coefficient the carriers' own sign, and leave the Fermi level within 0.5 eV of the gap. At 300 and 600 K its coefficient is under 100 μV/K in size, so the carriers' own conduction of heat would leave a poor thermoelectric.", "The remaining notes are on the crystal's structure and ground state.", "The crystal's relaxation began in space group Pnnm with 10 atoms in the primitive cell, and ended within 0.03 Å of the higher symmetry of space group Immm.", "The crystal lies 77 meV per atom above another structure of this formula, one built by analogy with a form of Bi₂Te₂S, in space group R-3m."]}, "run_times": {"this_property": ["r²SCAN single point, 2 runs (5 atoms): 7 s (64 k-points) and 9 s (243 k-points) on 4 vCPUs (AMD EPYC).", "r²SCAN single point with band energies, 5 runs (5 atoms, 64 k-points): from 6 s (bands at 17 k-points) to 10 s (bands at 93 k-points) on 4 vCPUs (AMD EPYC), summing to 38 s.", "r²SCAN+SOC single point with band energies, 4 runs (5 atoms, 64 k-points): from 9 s (bands at 50 k-points) to 33 s (bands at 199 k-points) on 16 vCPUs, summing to 74 s.", "BoltzTraP2, band interpolation and Boltzmann transport, 3 runs (5 atoms, 5 bands): from 30 s to 45 s (both of those: 749 irreducible k-points) on 4 vCPUs (AMD EPYC), summing to 1.8 min.", "BoltzTraP2, band interpolation and search for valleys (5 atoms, 5 bands, 749 irreducible k-points): 19 s on 4 vCPUs (Intel Xeon).", "Together these used 32 vCPU-minutes."]}}